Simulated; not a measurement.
{"formula": "Ag7SeS3", "space_group": "Cm", "property": "relaxed structure and formation energy", "method": {"name": "r²SCAN", "program": "dft", "known_error": "On compounds other than oxides and halides in our tests, it missed measured formation enthalpies by 0.06 eV per atom and volumes by 1.6% on average. Its competing phases and elements may have used any of our builds. Put on one zero, their energies agreed within 0.13 meV per atom in nine of ten, but about one magnetic run in fifty ended in another state."}, "notes": ["A learned potential took the relaxation's first steps, and DFT finished it. No distortion of lower symmetry was looked for, except any that an order of spins or orbitals brings, so the crystal may be unstable against one.", "The hull is built from a list of measured and predicted phases of these elements, in the same method. Most of those were relaxed by a learned potential and then loosely by DFT, which in a few left the potential's cell as it was.", "In our tests the cohesive energies of 22 transition metals missed by 0.4 eV per atom on average, and a compound carries its elements' errors in proportion.", "The states at the Fermi level are averaged over about 0.1 eV.", "A label such as Ag1 counts that element's sites, in the structure's order.", "The formation energy is relative to fcc Ag, trigonal Se and orthorhombic S₈.", "Our list of phases has no other structure of this formula, so none was compared."], "values": {"formation_energy_eV_per_atom": -0.082, "energy_above_hull_meV_per_atom": 41, "cohesive_energy_eV_per_atom": 2.94, "band_gap_eV": 0.0, "states_at_fermi_level_per_eV_per_atom": 0.35, "unenhanced_sommerfeld_coefficient_mJ_per_K2_per_mol_of_atoms": 0.81, "density_g_per_cm3": 6.79, "volume_Å3_per_atom": 20.68, "magnetic_order": "none", "dimensions_of_bonding": 3, "is_polar": true, "nearest_neighbours_Å": {"Ag–S": 2.49, "Ag–Se": 2.6}, "neighbours": {"Ag1": "3 S (1 at 2.52 and 2 at 2.53 Å) and 3 Ag at 3.00 Å [AgS₃ trigonal plane]", "Ag2": "3 S (1 at 2.50 and 2 at 3.05 Å), 1 Se at 2.64 Å and 5 Ag (2 at 2.98, 1 at 3.00 and 2 at 3.01 Å)", "Ag3": "3 S (2 at 2.50 and 1 at 3.37 Å), 1 Se at 2.60 Å and 4 Ag (2 at 2.98 and 2 at 3.23 Å)", "Ag4": "2 S at 2.50 and 2.67 Å, 1 Se at 2.63 Å and 8 Ag at 2.98 to 3.41 Å", "Ag5": "3 S (1 at 2.49, 1 at 2.59 and 1 at 2.70 Å), 1 Se at 2.86 Å and 2 Ag at 3.01 and 3.07 Å [AgS₃Se, with angles of 81 to 129°]", "Se": "6 Ag at 2.60 to 2.86 Å", "S1": "7 Ag (6 at 2.50 to 2.67 and 1 at 3.37 Å)", "S2": "6 Ag (5 at 2.49 to 2.70 and 1 at 3.05 Å)"}, "lowest_mixture_of_other_formulas": [{"formula": "Ag2S", "space_group": "Cmcm", "share_of_atoms": 0.636, "formation_energy_eV_per_atom": -0.125, "structure_is_from": "the Materials Project"}, {"formula": "Ag2Se", "space_group": "P2_12_12_1", "share_of_atoms": 0.273, "formation_energy_eV_per_atom": -0.132, "structure_is_from": "the Materials Project"}, {"formula": "AgS2", "space_group": "Pa-3", "share_of_atoms": 0.091, "formation_energy_eV_per_atom": -0.08, "structure_is_by_analogy": true}], "energy_above_that_mixture_meV_per_atom": 41}, "structure": {"cell": {"a": 8.978, "b": 8.04, "c": 7.447, "beta": 122.19}, "sites": [["Ag", "2a", 0, 0, 0], ["Ag", "2a", 0.1059, 0, 0.4555], ["Ag", "2a", 0.4977, 0, 0.0335], ["Ag", "4b", 0.3069, 0.288, 0.1426], ["Ag", "4b", 0.4955, 0.2127, 0.619], ["Se", "2a", 0.7903, 0, 0.4012], ["S", "2a", 0.3085, 0, 0.3218], ["S", "4b", 0.3192, 0.2433, 0.8185]], "relaxed_in": "r²SCAN", "before_relaxation": {"source": "a calculated one from the Alexandria database", "space_group": "Cm", "cell": {"a": 9.097, "b": 8.13, "c": 7.505, "beta": 122.55}, "sites": [["Ag", "2a", 0, 0, 0], ["Ag", "2a", 0.0965, 0, 0.4457], ["Ag", "2a", 0.4969, 0, 0.0161], ["Ag", "4b", 0.3048, 0.276, 0.1413], ["Ag", "4b", 0.4944, 0.2214, 0.6226], ["Se", "2a", 0.7859, 0, 0.3918], ["S", "2a", 0.3079, 0, 0.3315], ["S", "4b", 0.3184, 0.2465, 0.8166]]}}, "notes_on_the_results": {"notes": ["Through its 0 to 1 Se and 2 to 3 S, each Ag shares edges with 0 to 5 Ag, and corners with 11 to 16 Ag (Ag–S/Se–Ag 69 to 167°).", "No lower state came from starting with parallel spins."]}, "run_times": {"relaxation_and_ground_state": ["The learned potential PET-MAD, first guess at the structure, which DFT may not use (11 atoms): 15 s on 4 vCPUs (AMD EPYC).", "r²SCAN single point, 2 runs (11 atoms): 21 s (144 k-points, light settings) and 23 s (36 k-points, spin-polarised) on 4 vCPUs (AMD EPYC).", "r²SCAN single point, 3 runs (11 atoms): from 11 s (384 k-points) to 13 s (144 k-points, spin-polarised, light settings) on 16 vCPUs (AMD EPYC), summing to 36 s.", "r²SCAN relaxation (11 atoms, 180 k-points, 7 steps): 27 s on 16 vCPUs (AMD EPYC).", "r²SCAN single point with band energies (11 atoms, 200 k-points, bands at 277 k-points): 26 s on 16 vCPUs (AMD EPYC).", "Together these used 28 vCPU-minutes."]}}